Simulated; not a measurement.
{"formula": "Ni3Ir", "space_group": "C2/m", "property": "orbital make-up of the electronic states", "method": {"name": "r²SCAN, with Löwdin's projections of the states", "program": "our DFT code", "known_error": "In our tests on 61 crystals, our DFT code and VASP agreed within 0.05 eV on a centre and 1 point on a share nine times in ten, but another choice of orbitals often changes a share by 10 to 60% of itself, and typically moves a centre by 0.1 eV, or by 0.3 for an early metal's d and 0.7 for a metal's p."}, "notes": ["Our DFT code projects the states on free atoms' orbitals, made orthogonal by Löwdin's method, and our own script averages over energy, so counts and shares are approximate.", "A shell's centre is the mean energy of the middle 80% of its filled states, over all its element's atoms, and its marks are the means around their 10% and 90% points. Its count includes its share of the bonds, so a formally empty shell has one too.", "Energies are from the Fermi level, and states are counted down to −12 eV. A shell may have gaps between its marks, so its centre is a mean and needn't be a level. Weight in a distant band can pull a mark far out, and the centre too.", "Densities of states are of both spins, and are converged to about 5%, except beside narrow peaks and in dips. Those at the Fermi level are averaged over about 0.1 eV, so beside a steep edge they take in its tail.", "The rest of the states lies in shells that aren't named, such as most elements' outer s, or in no orbital, as between the atoms. Most metals' empty p shells aren't projected on, so their neighbours' counts and shares take in part of that weight.", "These states are calculated without spin–orbit coupling, which would split Ir 5d.", "The remaining notes are on the crystal's structure and ground state.", "r²SCAN can give a metal moments that are too large, or that the real one lacks, and can choose the wrong order."], "values": {"filled_shells": {"Ni 3d": {"electrons_per_atom": 8.8, "centre_eV": -2.24, "lower_mark_eV": -4.4, "upper_mark_eV": -0.7}, "Ir 5d": {"electrons_per_atom": 8.0, "centre_eV": -3.71, "lower_mark_eV": -6.1, "upper_mark_eV": -0.7}}, "states_at_the_fermi_level_per_eV_per_atom": 1.02, "mean_states_per_eV_per_atom_in_ranges_from_the_fermi_level": {"−1.5 to 0 eV": 1.69, "−0.3 to 0 eV": 1.16, "0 to 0.3 eV": 0.92, "0 to 1.5 eV": 0.74}, "shares_at_the_fermi_level_percent": {"Ni 3d": 73, "Ir 5d": 21, "the rest": 6}, "states_at_the_fermi_level_per_eV_per_atom_of_its_element": {"Ni 3d": 0.99, "Ir 5d": 0.87}}, "structure": {"cell": {"a": 8.431, "b": 2.576, "c": 4.366, "beta": 100.57}, "sites": [["Ni", "2a", 0, 0, 0], ["Ni", "4i", 0.251, 0, 0.7544], ["Ir", "2d", 0, 0.5, 0.5]], "relaxed_in": "r²SCAN", "starting_structure": "a calculated one from the Alexandria database"}, "ground_state": {"method": "r²SCAN", "program": "our DFT code", "energy_above_hull_meV_per_atom": 20, "magnetic_order": "ferromagnetic"}, "notes_on_the_results": {"notes": ["Within 1.5 eV of the Fermi level the density of states, per eV and atom and averaged over about 0.1 eV, is highest (2.41) at −1.35 eV. Within 1.5 eV of the Fermi level it is lowest (0.33) at the upper end of that range.", "The remaining notes are on the crystal's structure and ground state.", "Another structure of this formula, one from Alexandria in space group Pnma, lies 6 meV per atom below the crystal."]}, "run_times": {"this_property": ["Our DFT code, r²SCAN single point with density of states (4 atoms, 1,568 k-points, 10,935-point k-mesh for the density of states, spin-polarised): 58 s on 16 vCPUs (AMD EPYC)."]}}